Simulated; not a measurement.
{"formula": "Ba6Sb3O", "space_group": "Cmc2_1", "property": "magnetic moments under pressure", "method": {"name": "r²SCAN+rVV10, from cells of slightly less and more volume with the shape and atoms relaxed, at 0 K", "program": "dft", "known_error": "In our tests of r²SCAN on three strongly magnetic metals, the net moment's fall with pressure was within 12% of the measured one in two of them, but three times too small in YFe₂, and in 29 crystals whose d ln m/d ln V was 1 or more, another meta-GGA found no magnetic order in half, and typically differed by a factor of two in the rest."}, "notes": ["The values leave out spin–orbit coupling.", "The remaining notes are on the crystal's structure and ground state.", "r²SCAN+rVV10 can give a metal moments that are too large, or that the real one lacks, and can choose the wrong order."], "caution": "The crystal's structure or ground state is in some doubt; see the notes after the results.", "values": {"log_moment_slope_with_log_volume": -0.4, "hydrostatic_bulk_modulus_GPa": 25.0}, "structure": {"cell": {"a": 13.337, "b": 16.524, "c": 7.938}, "sites": [["Ba", "4a", 0, 0.0457, 0], ["Ba", "4a", 0, 0.2121, 0.4451], ["Ba", "8b", 0.1464, 0.2573, 0.9882], ["Ba", "8b", 0.1529, 0.4841, 0.4431], ["Sb", "4a", 0, 0.3772, 0.7219], ["Sb", "8b", 0.1792, 0.1049, 0.6746], ["O", "4a", 0, 0.1843, 0.1249]], "relaxed_in": "r²SCAN+rVV10", "starting_structure": "a calculated one from the Alexandria database"}, "ground_state": {"method": "r²SCAN+rVV10", "program": "dft", "energy_above_hull_meV_per_atom": 118, "magnetic_order": "ferromagnetic", "kind_of_order_is_decided_in_this_method": false}, "notes_on_the_results": {"notes": ["With 2% less and more volume (steps of 0.02 in ln V), and the shape and atoms relaxed, in the same magnetic order, the pressure changes by +0.52 and −0.48 GPa, which is a bulk modulus of 25.0 GPa. Each 1% of volume changes a by 0.39%, b by 0.35% and c by 0.26%.", "The integral of the spin density's size, which is 0.09 μB per atom, changes by +0.86% when squeezed and by −0.74% when stretched, so d ln m/d ln V is −0.40. The net moment changes by +0.009 and −0.007 μB per formula unit.", "The remaining notes are on the crystal's structure and ground state.", "The magnetic order is undecided, since a rougher run with opposed spins, which are slight within the atomic spheres, ended near or below parallel spins and wasn't followed up."]}, "run_times": {"this_property": ["r²SCAN+rVV10 relaxation in a fixed cell, 6 runs (20 atoms, 120 k-points, spin-polarised): from 60 s (1 step) to 10 min (6 steps) on 16 vCPUs, summing to 23 min."]}}